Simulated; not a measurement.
{"formula": "BaErCuS3", "space_group": "Cmcm", "property": "electric field gradients and quadrupole couplings", "method": {"name": "r²SCAN", "program": "our DFT code", "known_error": "In our tests on 74 crystals, 83 quadrupole couplings of various elements lay typically 10% from the measured ones, and within 25% four times in five, though small ones can be far off."}, "notes": ["The gradients are for atoms at rest. Vzz is the tensor's principal value of largest size. A coupling is the size of eQVzz/h, for the isotope's tabulated quadrupole moment Q (Stone, IAEA, INDC(NDS)-0833, 2021). A site's number counts its element's sites in the structure's order.", "Any hyperfine field from the 4f moments of Er is left out.", "The remaining notes are on the crystal's structure and ground state.", "Er is calculated as trivalent, with its 4f electrons held in the core, so their moment and levels are left out. Its PAW file is pslibrary's, regenerated with an added f projector that was set by agreement with VASP.", "r²SCAN puts Cu's and Ag's filled d levels too high, so such a compound's gap is typically 0.6 to 1.1 eV too narrow, and can close."], "caution": "Some of these results are doubtful; see the notes after them.", "values": {"sites": {"Ba": {"Vzz_1e21_V_per_m2": -2.92, "asymmetry": 0.21, "isotope": "137Ba", "quadrupole_coupling_size_MHz": 16.7, "highest_NQR_line_MHz": 8.4}, "Er": {"Vzz_1e21_V_per_m2": null}, "Cu": {"Vzz_1e21_V_per_m2": -1.33, "asymmetry": 0.58, "Vzz_axis": "along c", "isotope": "63Cu", "quadrupole_coupling_size_MHz": 7.05, "highest_NQR_line_MHz": 3.72}, "S1": {"Vzz_1e21_V_per_m2": 4.1, "asymmetry": 0.94, "isotope": "33S", "quadrupole_coupling_size_MHz": 6.88, "highest_NQR_line_MHz": 3.91}, "S2": {"Vzz_1e21_V_per_m2": 4.15, "asymmetry": 0.08, "isotope": "33S", "quadrupole_coupling_size_MHz": 6.97, "highest_NQR_line_MHz": 3.49}}}, "structure": {"cell": {"a": 3.984, "b": 13.522, "c": 10.139}, "sites": [["Ba", "4c", 0, 0.256, 0.25], ["Er", "4a", 0, 0, 0], ["Cu", "4c", 0, 0.5322, 0.25], ["S", "4c", 0, 0.9351, 0.25], ["S", "8f", 0, 0.3696, 0.562]], "relaxed_in": "r²SCAN", "starting_structure": "a calculated one from the Materials Project"}, "ground_state": {"method": "r²SCAN", "program": "our DFT code", "energy_above_hull_meV_per_atom": 0, "magnetic_order_without_4f_moments": "none"}, "notes_on_the_results": {"notes": ["In 10²¹ V/m², Vzz comes out as +3.21 (asymmetry 0.10) at Er. That isn't given as a value, since the 4f electrons are frozen as a round shell, which leaves out their own gradient.", "By Löwdin's projections, Cu's d orbitals hold 9.77 electrons, and dxy + dx²−y² − (dxz + dyz)/2 − dz² is +0.02, with z along the axis of Vzz. These counts move charge from anions to cations, so they compare only between sites with like neighbours, and to about 0.03 electron. A positive imbalance makes Vzz more positive, but uneven p orbitals, which aren't counted, often outweigh it.", "Where the asymmetry is near 1, Vzz's sign and axis say little.", "The remaining notes are on the crystal's structure and ground state.", "Learned potentials relaxed some other structures of this formula and put them higher, and DFT didn't calculate them, so one may still be lower."]}, "run_times": {"this_property": ["Our DFT code, r²SCAN single point with electric field gradients (12 atoms, 144 k-points): 19 s on 4 vCPUs (AMD EPYC).", "Our DFT code, r²SCAN single point (12 atoms, 144 k-points): 26 s on 4 vCPUs (AMD EPYC).", "Together these used 3.0 vCPU-minutes."]}}